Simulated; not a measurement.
{"formula": "MoPO4", "space_group": "Cmcm", "property": "refractive index and optical absorption", "method": {"name": "r²SCAN+U by independent particles, moved to HSE06's gap, without excitons, local fields, phonons or spin–orbit coupling", "program": "dft", "known_error": "We have no test on magnets, and in our tests on 54 other crystals with direct gaps over 1.2 eV, it missed the refractive index measured below the gap by 3% on average."}, "notes": ["In a magnet one shift for all transitions is crude, and those within an ion's own shell, which colour many such crystals, are missing.", "The onsets share the error of HSE06's gap. In our one test on a magnet of a 4d or 5d metal HSE06's gap was about 2 eV wider than the measured one, and in 44 magnetic insulators of 3d metals it missed by 0.7 eV on average.", "The remaining notes are on the crystal's structure and ground state.", "The gap in r²SCAN+U may be too narrow, but a U on Mo or W can also open a gap in a crystal that is really a metal.", "r²SCAN+U can choose the wrong magnetic order, or give one to a crystal that really has none."], "caution": "Some of these results are doubtful; see the notes after them.", "values": {"refractive_index_at_long_wavelengths": 1.88, "electronic_permittivity": 3.55, "refractive_index_at_589_nm": 1.92, "refractive_index_at_589_nm_by_polarisation": {"along a": 1.88, "along b": 1.92, "along c": 1.96}, "birefringence_at_long_wavelengths": 0.078, "birefringence_at_589_nm": 0.084, "abbe_number": 36, "onset_of_direct_absorption_at_1_per_μm_eV": 4.05, "onset_above_band_gap_eV": 0.42, "onset_of_direct_absorption_at_10_per_μm_eV": 5.13, "direct_absorption_at_589_nm_per_μm": 0, "efficiency_of_an_ideal_solar_cell_0.5_μm_thick_by_direct_absorption_percent": 0.0}, "structure": {"cell": {"a": 5.301, "b": 8.093, "c": 6.625}, "sites": [["Mo", "4a", 0, 0, 0], ["P", "4c", 0, 0.352, 0.25], ["O", "8f", 0, 0.2538, 0.0567], ["O", "8g", 0.2401, 0.4667, 0.25]], "relaxed_in": "r²SCAN+U (U = 2.7 eV on Mo)", "starting_structure": "a calculated one from the Alexandria database"}, "ground_state": {"method": "r²SCAN+U", "program": "dft", "energy_above_hull_meV_per_atom": 0, "magnetic_order": "antiferromagnetic"}, "notes_on_the_results": {"notes": ["Every transition is moved down by 0.12 eV, which makes the least direct gap 3.68 eV, as in HSE06. The band gap in HSE06 is 3.63 eV, and without phonons nothing is absorbed between the two.", "The transition across r²SCAN+U's least direct gap is forbidden or nearly so: its Kane energy 2|p|²/m is under 0.01 eV. The first transition at that point whose mean Kane energy is 1 eV or more lies 2.68 eV higher.", "Direct absorption that is under 1 per μm, but can still matter in a thick piece, begins at the least direct gap of 3.68 eV.", "Some polarisation reaches 1 per μm at 3.99 eV, and at 4.11 eV all of them do, a spread of 0.12 eV. By axis, it is first reached at 4.02 eV along a, 4.03 eV along b and 4.11 eV along c.", "Up to 11 eV, the mean ε₂, smoothed by 0.1 eV, has peaks of 0.44 at 4.6 eV, 0.88 at 5.2 eV, 2.4 at 6.6 eV and 3.7 at 8.0 eV.", "The order of its spins splits polarisations that the given structure makes alike, so the spread of the onsets is unsure, and the birefringence may owe something to that order.", "HSE06 can hold up moments and open a false gap in a compound of a 4d or 5d metal that is really a metal, as many ruthenates and molybdates are.", "The remaining notes are on the crystal's structure and ground state.", "Learned potentials relaxed some other structures of this formula and put them higher, and DFT didn't calculate them, so one may still be lower.", "The lowest calculated mixture of competing phases rests on the fitted energy of Mo, with which that metal's compounds are usually off by 0.1 eV for each of its atoms, and seldom by over 0.3. Alloys and other metal-rich compounds of Mo are left out in r²SCAN+U, and one of them might lower the mixture.", "A U works against bonds between atoms of Mo or W, and favours moments in their place. In this crystal, atoms of Mo or W have moments, and their polyhedra share edges or faces. Not all such neighbours really bond. But if these do, their moments, their couplings and the gap may be false, and a form with shorter bonds may be more stable. An oxide may also seem much more stable than it is: of 36 with such moments, the U lowered the energy above the hull in 28, and by over 100 meV per atom in 11."]}, "run_times": {"this_property": ["HSE06 single point with band energies (24 atoms, 24 k-points, bands at 6 k-points, spin-polarised): 56 s on 16 vCPUs (AMD EPYC).", "PBEsol+U single point (24 atoms, 12 k-points, spin-polarised): 8 s on 4 vCPUs (AMD EPYC).", "HSE06 single point (24 atoms, 24 k-points, spin-polarised): 2.0 min on 16 vCPUs (AMD EPYC).", "r²SCAN+U single point with independent-particle optics, 2 runs (24 atoms, 144 k-points, spin-polarised): 30 s (1 k-point for the optics, 59 empty bands) and 17 min (85 empty bands, k·p interpolation between the k-points) on 16 vCPUs (AMD EPYC).", "Together these used 5.4 vCPU-hours."]}}